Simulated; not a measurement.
{"formula": "YAgZn10", "space_group": "Pmmm", "property": "orbital make-up of the electronic states", "method": {"name": "r²SCAN, with Löwdin's projections of the states", "program": "our DFT code", "known_error": "In our tests on 61 crystals, our DFT code and VASP agreed within 0.05 eV on a centre and 1 point on a share nine times in ten, but another choice of orbitals often changes a share by 10 to 60% of itself, and typically moves a centre by 0.1 eV, or by 0.3 for an early metal's d and 0.7 for a metal's p."}, "notes": ["Our DFT code projects the states on free atoms' orbitals, made orthogonal by Löwdin's method, and our own script averages over energy, so counts and shares are approximate.", "A shell's centre is the mean energy of the middle 80% of its filled states, over all its element's atoms, and its marks are the means around their 10% and 90% points. Its count includes its share of the bonds, so a formally empty shell has one too.", "In our tests against measurement (in arXiv:1505.05245 and arXiv:2007.11150), r²SCAN put the d states of Zn and Cd 1.6 to 3.2 eV too high.", "Energies are from the Fermi level, and states are counted down to −12 eV, or −17 for Y 4d and Zn 3d. A shell may have gaps between its marks, so its centre is a mean and needn't be a level. Weight in a distant band can pull a mark far out, and the centre too.", "Densities of states are of both spins, and are converged to about 5%, except beside narrow peaks and in dips. Those at the Fermi level are averaged over about 0.1 eV, so beside a steep edge they take in its tail.", "The d shell of Y is wide enough to take in part of the neighbours' states, so its weight in the filled states and at the Fermi level can be too high."], "caution": "Some of these results are doubtful; see the notes after them.", "structure": {"cell": {"a": 4.224, "b": 5.064, "c": 9.069}, "sites": [["Y", "1a", 0, 0, 0], ["Ag", "1g", 0, 0.5, 0.5], ["Zn", "1d", 0.5, 0, 0.5], ["Zn", "1f", 0.5, 0.5, 0], ["Zn", "2q", 0, 0, 0.3455], ["Zn", "2r", 0, 0.5, 0.1976], ["Zn", "4v", 0.5, 0.2419, 0.24]], "relaxed_in": "r²SCAN", "starting_structure": "a calculated one from the Alexandria database"}, "values": {"filled_shells": {"Y 4d": {"electrons_per_atom": 2.9, "centre_eV": -2.03, "lower_mark_eV": -6.7, "upper_mark_eV": -0.2}, "Ag 4d": {"electrons_per_atom": 9.9, "centre_eV": -4.7, "lower_mark_eV": -5.6, "upper_mark_eV": -4.0}, "Zn 3d": {"electrons_per_atom": 10.0, "centre_eV": -7.8, "lower_mark_eV": -8.5, "upper_mark_eV": -7.2}}, "states_at_the_fermi_level_per_eV_per_atom": 0.28, "mean_states_per_eV_per_atom_in_ranges_from_the_fermi_level": {"−1.5 to 0 eV": 0.34, "−0.3 to 0 eV": 0.35, "0 to 0.3 eV": 0.25, "0 to 1.5 eV": 0.23}, "shares_at_the_fermi_level_percent": {"Y 4d": 31, "Zn 3d": 2, "Ag 4d": 1, "the rest": 66}, "states_at_the_fermi_level_per_eV_per_atom_of_its_element": {"Y 4d": 1.05, "Ag 4d": 0.034, "Zn 3d": 0.007}}, "ground_state": {"method": "r²SCAN", "program": "our DFT code", "energy_above_hull_meV_per_atom": 92, "magnetic_order": "none"}, "notes_on_the_results": {"notes": ["Within 1.5 eV of the Fermi level the density of states, per eV and atom and averaged over about 0.1 eV, is highest (0.37) at −0.20 eV. Within 1.5 eV of the Fermi level it is lowest (0.18) at +0.75 eV.", "The rest of the states lies in shells that aren't named, such as most elements' outer s, or in no orbital, as between the atoms. At the Fermi level it is so large that the named shells are a poor description. Most metals' empty p shells aren't projected on, so their neighbours' counts and shares take in part of that weight."]}, "run_times": {"this_property": ["Our DFT code, r²SCAN single point with density of states (12 atoms, 252 k-points, 1,664-point k-mesh for the density of states): 23 s on 16 vCPUs (AMD EPYC)."]}}